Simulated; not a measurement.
{"formula": "Y2Pd2In", "space_group": "C2/c", "property": "relaxed structure and formation energy", "method": {"name": "r²SCAN", "program": "dft", "known_error": "On alloys and other crystals with few anions or none in our tests, it missed measured formation enthalpies by 0.05 eV per atom and volumes by 1.5% on average. Its competing phases and elements may have used any of our builds. Put on one zero, their energies agreed within 0.13 meV per atom in nine of ten, but about one magnetic run in fifty ended in another state."}, "notes": ["A learned potential took the relaxation's first steps, and DFT finished it. No distortion of lower symmetry was looked for, except any that an order of spins or orbitals brings, so the crystal may be unstable against one.", "The hull is built from a list of measured and predicted phases of these elements, in the same method. Most of those were relaxed by a learned potential and then loosely by DFT, which in a few left the potential's cell as it was.", "In our tests the cohesive energies of 22 transition metals missed by 0.4 eV per atom on average, and a compound carries its elements' errors in proportion.", "The states at the Fermi level are averaged over about 0.1 eV.", "The formation energy is relative to hcp Y (ferromagnetic in r²SCAN, unlike the real metal; the moments lower that metal by about 40 meV per Y atom), fcc Pd (ferromagnetic in r²SCAN, unlike the real metal; the moments lower that metal by about 10 meV per Pd atom) and tetragonal In."], "values": {"formation_energy_eV_per_atom": -0.869, "energy_above_hull_meV_per_atom": 53, "cohesive_energy_eV_per_atom": 4.64, "band_gap_eV": 0.0, "states_at_fermi_level_per_eV_per_atom": 0.55, "unenhanced_sommerfeld_coefficient_mJ_per_K2_per_mol_of_atoms": 1.3, "density_g_per_cm3": 7.63, "volume_Å3_per_atom": 22.02, "magnetic_order": "none", "dimensions_of_bonding": 3, "is_polar": false, "nearest_neighbours_Å": {"Pd–Pd": 2.64, "Pd–In": 2.77, "Y–Pd": 2.9}, "neighbours": {"Y": "6 Pd at 2.90 to 3.25 Å, 4 In at 3.25 to 3.47 Å and 5 Y at 3.56 to 3.82 Å", "Pd": "2 Pd at 2.64 and 3.10 Å, 2 In at 2.77 and 2.78 Å and 6 Y at 2.90 to 3.25 Å", "In": "4 Pd (2 at 2.77 and 2 at 2.78 Å) and 8 Y at 3.25 to 3.47 Å"}, "lowest_mixture_of_other_formulas": [{"formula": "YPdIn", "space_group": "P-62m", "share_of_atoms": 0.6, "formation_energy_eV_per_atom": -0.903, "structure_is_from": "the Materials Project"}, {"formula": "YPd", "space_group": "Cmcm", "share_of_atoms": 0.4, "formation_energy_eV_per_atom": -0.921, "structure_is_from": "the Materials Project"}], "energy_above_that_mixture_meV_per_atom": 41}, "structure": {"cell": {"a": 10.058, "b": 5.531, "c": 8.236, "beta": 106.05}, "sites": [["Y", "8f", 0.1495, 0.1633, 0.149], ["Pd", "8f", 0.1333, 0.3605, 0.4989], ["In", "4e", 0, 0.6868, 0.25]], "relaxed_in": "r²SCAN", "before_relaxation": {"source": "a calculated one from the Alexandria database", "space_group": "C2/c", "cell": {"a": 10.108, "b": 5.573, "c": 8.28, "beta": 106.3}, "sites": [["Y", "8f", 0.1501, 0.1617, 0.1495], ["Pd", "8f", 0.1331, 0.3602, 0.4994], ["In", "4e", 0, 0.6892, 0.25]]}}, "notes_on_the_results": {"notes": ["The crystal lies 53 meV per atom above another structure of this formula, one from the Materials Project in space group P4/mbm. That structure has a formation energy of −0.922 eV per atom and 22.0 Å³ per atom, and is listed with 10 atoms in its primitive cell. On its own mesh of k-points, that structure's gap is zero in r²SCAN. The Materials Project or the COD lists a sample in that space group.", "No lower state came from starting with parallel or opposed spins."]}, "run_times": {"relaxation_and_ground_state": ["The learned potential PET-MAD, first guess at the structure, which DFT may not use (10 atoms): 9 s on 4 vCPUs (AMD EPYC).", "r²SCAN single point, 2 runs (10 atoms): 27 s (48 k-points, spin-polarised) and 28 s (192 k-points, light settings) on 4 vCPUs (Intel Xeon).", "r²SCAN single point, 9 runs: from 6 s (10 atoms, 405 k-points) to 29 s (20 atoms, 96 k-points, spin-polarised, light settings) on 16 vCPUs, summing to 2.2 min.", "r²SCAN relaxation (10 atoms, 192 k-points, 5 steps): 27 s on 16 vCPUs (Intel Xeon).", "r²SCAN single point with band energies (10 atoms, 200 k-points, bands at 297 k-points): 33 s on 16 vCPUs (Intel Xeon).", "Together these used 56 vCPU-minutes."]}}